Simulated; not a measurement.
{"formula": "PbTeO3", "space_group": "P4_1", "property": "surface energy and band edges", "of": {"face": "(1 1 0)", "termination": "half a plane of Pb2Te2, with 2 O at 0.36 Å beneath it as cut"}, "method": {"name": "r²SCAN on a slab, with HSE06 for the band edges that are marked so", "program": "dft", "known_error": "In our tests on ten faces, ionisation energies were on average 0.4 eV off in HSE06 and 0.8 in r²SCAN, and up to 1.1 and 1.7 too low (MgO), and seven faces' affinities 0.3 and 0.4 eV off on average, and up to 0.9 and 1.2; the surface energy is untested."}, "notes": ["The band edges are the crystal's own, and leave out the face's states in the gap.", "The cut leaves half of one plane on each side, and a face that ends in a whole plane can have very different values.", "The cut breaks 6.6 Pb–O (2.45 to 2.65 Å) and 2.2 Te–O (1.87 Å) bonds per nm², besides 2.2 Pb–O (2.73 Å) contacts, for the two new faces together.", "The slab is bare and stoichiometric. A learned potential (PET-OMat) chose its cut and starting positions, from which r²SCAN relaxed it, with its middle held. A reconstruction may have been missed.", "The remaining notes are on the crystal's structure and ground state.", "The gap in r²SCAN is typically 20 to 30% too narrow, by our tests.", "With spin–orbit coupling a gap in r²SCAN is usually too narrow, so it needn't be nearer the real one than the gap without."], "structure": {"cell": {"a": 5.363, "c": 11.998}, "sites": [["Pb", "4a", 0.2442, 0.2441, 0], ["Te", "4a", 0.2497, 0.2562, 0.4913], ["O", "4a", 0.018, 0.6143, 0.3387], ["O", "4a", 0.0634, 0.8801, 0.9521], ["O", "4a", 0.1215, 0.4773, 0.5976]], "relaxed_in": "r²SCAN", "starting_structure": "a calculated one from the Materials Project", "slab": {"atoms": 100, "thickness_A": 19.0, "surface_cell": {"a": 7.58, "b": 12.0, "gamma": 90.0}}}, "values": {"surface_energy_J_per_m2": 0.41, "ionisation_energy_eV": 5.97, "electron_affinity_eV": 2.79, "ionisation_energy_hse06_eV": 6.39, "electron_affinity_hse06_eV": 2.57, "gap_at_face_eV": 2.85, "filled_surface_states_above_valence_top_eV": 0.33, "tensile_surface_stress_averaged_over_directions_N_per_m": -0.2, "outer_atoms_move_out_from_slab_middle_A": {"Pb": 0.0, "Te": -0.22}}, "ground_state": {"method": "r²SCAN", "program": "dft", "energy_above_hull_meV_per_atom": 0, "magnetic_order": "none"}, "notes_on_the_results": {"notes": ["Relaxing forms new Te–O bonds of 1.93 Å in place of severed ones.", "The values leave out spin–orbit coupling, which takes the crystal's gap from 3.18 to 2.99 eV, and can move both band edges.", "Another cut of this face gives 0.37 J/m²."]}, "run_times": {"this_property": ["The learned potential PET-OMat, first guess at the structure, which DFT may not use (20 atoms): 11 s on 4 vCPUs (AMD EPYC).", "The learned potential PET-OMat, screening and relaxations of candidate slabs, 6 runs: from 1.9 min (at most 128 atoms, 1 face) to 15 min (at most 128 atoms, 13 faces) on 16 vCPUs, summing to 33 min.", "r²SCAN relaxation in a fixed cell, 6 runs (6 k-points, cell with vacuum): from 26 s (40 atoms, 8 steps) to 3.4 min (100 atoms, 7 steps) on 16 vCPUs, summing to 9.2 min.", "r²SCAN single point, 20 runs: from 16 s (40 atoms, 8 k-points, cell with vacuum) to 8.7 min (100 atoms, 44 k-points, cell with vacuum) on 16 vCPUs, summing to 44 min.", "r²SCAN single point, 6 runs: from 21 s (20 atoms, 42 k-points) to 46 s (40 atoms, 6 k-points, cell with vacuum) on 4 vCPUs (AMD EPYC), summing to 2.8 min.", "r²SCAN single point (200 atoms, 30 k-points, cell with vacuum): 8.3 min on 32 vCPUs (AMD EPYC).", "r²SCAN single point with band energies, 3 runs (cell with vacuum): from 61 s (60 atoms, 8 k-points, bands at 18 k-points) to 2.6 min (100 atoms, 6 k-points, bands at 14 k-points) on 16 vCPUs, summing to 5.9 min.", "r²SCAN single point with band energies, 2 runs (20 atoms, bands at 1 k-point): 10 s (16 k-points) and 11 s (18 k-points) on 4 vCPUs (AMD EPYC).", "HSE06 single point with band energies (20 atoms, 16 k-points, bands at 3 k-points): 33 s on 16 vCPUs (AMD EPYC).", "HSE06 single point, 3 runs (cell with vacuum): from 83 s (40 atoms, 6 k-points) to 1.9 min (60 atoms, 4 k-points) on 16 vCPUs (AMD EPYC), summing to 5.0 min.", "Together these used 31 vCPU-hours.", "These runs were for 8 cuts of its faces together."]}}